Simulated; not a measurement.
{"formula": "Al2SbAs", "space_group": "P-4m2", "property": "electronic permittivity and Born charges", "method": {"name": "HSE06 perturbation theory, with the ions held, on the structure from r²SCAN+rVV10", "program": "dft", "known_error": "In our tests of HSE06 on 19 crystals without moments, the electronic permittivity was typically 2% from the measured one, and at worst 35% too low."}, "notes": ["The indices and the reflectance, at normal incidence, hold well below the gap and above the vibrations, and the polarisability is by Clausius and Mossotti's relation. A single permittivity is a mean over directions, and the single index and the reflectance follow from the mean electronic permittivity. The principal indices are listed lowest first, and the birefringence is their spread.", "Tensors have x along a and y in the plane of a and b, and a Born tensor is that of the atom at its site's listed position, with a row for each direction of the field.", "The structure's stability wasn't tested in HSE06.", "The values leave out spin–orbit coupling.", "The remaining notes are on the crystal's structure and ground state.", "Without spin–orbit coupling, a narrow gap in r²SCAN+rVV10 of a compound of Sb, Te, Hg or Tl can be too wide as well as too narrow.", "With spin–orbit coupling a gap in r²SCAN+rVV10 is usually too narrow, so it needn't be nearer the real one than the gap without."], "caution": "Some of these results are doubtful; see the notes after them.", "values": {"electronic_permittivity": 9.21, "refractive_index": 3.03, "principal_refractive_indices": [3.025, 3.025, 3.055], "birefringence": 0.031, "reflectance_below_the_gap": 0.254, "electronic_polarisability_Å3_per_formula_unit": 18.1, "electronic_permittivity_tensor": [[9.15, 0, 0], [0, 9.15, 0], [0, 0, 9.33]], "born_charges_e": [{"site": "Al", "mean": 2.03, "tensor": [[2.16, 0, 0], [0, 1.88, 0], [0, 0, 2.04]]}, {"site": "Sb", "mean": -1.81, "tensor": [[-1.68, 0, 0], [0, -1.68, 0], [0, 0, -2.09]]}, {"site": "As", "mean": -2.24, "tensor": [[-2.37, 0, 0], [0, -2.37, 0], [0, 0, -1.99]]}]}, "structure": {"cell": {"a": 4.177, "c": 5.92}, "sites": [["Al", "2g", 0, 0.5, 0.2692], ["Sb", "1a", 0, 0, 0], ["As", "1c", 0.5, 0.5, 0.5]], "relaxed_in": "r²SCAN+rVV10", "starting_structure": "an ordered model of a disordered alloy, made by putting other elements into a structure from the Materials Project or the Crystallography Open Database and relaxing it with the learned potential PET-OMat"}, "ground_state": {"method": "r²SCAN+rVV10", "program": "dft", "energy_above_hull_meV_per_atom": 37, "magnetic_order": "none"}, "notes_on_the_results": {"notes": ["Where the gap without exact exchange is narrow or closed, as it is here, HSE06's electronic permittivity can be far off."]}, "run_times": {"this_property": ["HSE06 single point (4 atoms, 72 k-points): 6 s on 16 vCPUs (AMD EPYC).", "HSE06 DFPT permittivity and Born charges with their ground state (4 atoms, 72 k-points): 2.2 min on 16 vCPUs (AMD EPYC).", "HSE06 DFPT permittivity and Born charges with their ground state (4 atoms, 432 k-points, 1,792-point k-mesh for the field's response in a reduced basis, 3×3×3 k-mesh for the exact exchange in that response): 8.8 min on 32 vCPUs (AMD EPYC).", "Together these used 5.3 vCPU-hours."]}}